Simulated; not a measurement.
{"formula": "K2VCl4F", "space_group": "P4/mmm", "property": "refractive index and optical absorption", "method": {"name": "r²SCAN+U+rVV10 by independent particles, moved to HSE06's gap, without excitons, local fields, phonons or spin–orbit coupling", "program": "dft", "known_error": "We have no test on magnets, and in our tests on 54 other crystals with direct gaps over 1.2 eV, it missed the refractive index measured below the gap by 3% on average."}, "notes": ["In a magnet one shift for all transitions is crude, and those within an ion's own shell, which colour many such crystals, are missing. Its magnetic order, with its orbitals, has less symmetry than the given structure, and so adds to any difference between polarisations. Domains, or warmth, would average that part out.", "The onsets share the error of HSE06's gap. In our tests on 44 magnetic insulators of 3d metals, HSE06 missed the measured gap, mostly an edge of absorption, by 0.7 eV on average, and was usually too wide.", "The remaining notes are on the crystal's structure and ground state.", "In our tests on five chlorides and bromides, the gap in r²SCAN with a U was up to 1.5 eV too narrow. We have tested no fluoride, whose gap may be several eV too narrow.", "r²SCAN+U+rVV10 can choose the wrong magnetic order, or give one to a crystal that really has none."], "caution": "Some of these results are doubtful; see the notes after them.", "structure": {"cell": {"a": 7.128, "c": 3.927}, "sites": [["K", "2e", 0, 0.5, 0.5], ["V", "1a", 0, 0, 0], ["Cl", "4j", 0.2364, 0.2364, 0], ["F", "1b", 0, 0, 0.5]], "relaxed_in": "r²SCAN+U+rVV10 (U = 1 eV on V)", "starting_structure": "a calculated one, made by putting other elements into a structure from the Materials Project or the Crystallography Open Database and relaxing it with the learned potential PET-OMat"}, "values": {"refractive_index_at_long_wavelengths": 1.65, "electronic_permittivity": 2.72, "refractive_index_at_589_nm": 1.67, "refractive_index_at_589_nm_by_polarisation": {"across c": 1.71, "along c": 1.6}, "birefringence_at_long_wavelengths": 0.099, "birefringence_at_589_nm": 0.111, "abbe_number": 35, "onset_of_direct_absorption_at_1_per_μm_eV": 4.3, "onset_above_band_gap_eV": 1.1, "onset_of_direct_absorption_at_10_per_μm_eV": 4.65, "direct_absorption_at_589_nm_per_μm": 0, "efficiency_of_an_ideal_solar_cell_0.5_μm_thick_by_direct_absorption_percent": 0.0}, "ground_state": {"method": "r²SCAN+U+rVV10", "program": "dft", "energy_above_hull_meV_per_atom": 0, "magnetic_order": "antiferromagnetic"}, "notes_on_the_results": {"notes": ["Every transition is moved up by 1.55 eV, which makes the least direct gap 3.21 eV, as in HSE06. That is also its band gap.", "The transition across r²SCAN+U+rVV10's least direct gap is forbidden or nearly so: its Kane energy 2|p|²/m is under 0.01 eV. No transition at that point up to 3.0 eV higher has a mean Kane energy of 1 eV.", "Direct absorption that is under 1 per μm, but can still matter in a thick piece, begins at the least direct gap of 3.21 eV.", "Some polarisation reaches 1 per μm at 4.28 eV, and at 4.60 eV all of them do, a spread of 0.32 eV. By axis, it is first reached at 4.30 eV across c and 4.39 eV along c.", "Up to 10 eV, the mean ε₂, smoothed by 0.1 eV, has peaks of 0.70 at 4.8 eV, 3.0 at 7.4 eV and 1.3 at 8.3 eV.", "The order of its spins splits polarisations that the given structure makes alike, so the spread of the onsets is unsure, and the birefringence may owe something to that order."]}, "run_times": {"this_property": ["HSE06 single point with band energies (16 atoms, 3×3×3 k-mesh, bands at 5 k-points, spin-polarised): 56 s on 16 vCPUs (Intel Xeon).", "r²SCAN+U+rVV10 single point with independent-particle optics (16 atoms, 96 k-points, 48-point k-mesh for the optics, 149 bands, k·p interpolation between the k-points, spin-polarised): 2.0 min on 16 vCPUs (Intel Xeon).", "r²SCAN+U+rVV10 single point with independent-particle optics (16 atoms, 96 k-points, 1 k-point for the optics, 38 empty bands, spin-polarised): 38 s on 16 vCPUs (AMD EPYC).", "Together these used 57 vCPU-minutes."]}}